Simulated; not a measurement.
{"formula": "La4MgFe", "space_group": "Immm", "property": "orbital make-up of the electronic states", "method": {"name": "r²SCAN, with Löwdin's projections of the states", "program": "our DFT code", "known_error": "In our tests on 61 crystals, our DFT code and VASP agreed within 0.05 eV on a centre and 1 point on a share nine times in ten, but another choice of orbitals often changes a share by 10 to 60% of itself, and typically moves a centre by 0.1 eV, or by 0.3 for an early metal's d and 0.7 for a metal's p."}, "notes": ["Our DFT code projects the states on free atoms' orbitals, made orthogonal by Löwdin's method, and our own script averages over energy, so counts and shares are approximate.", "A shell's centre is the mean energy of the middle 80% of its filled states, over all its element's atoms, and its marks are the means around their 10% and 90% points. Its count includes its share of the bonds, so a formally empty shell has one too.", "Energies are from the Fermi level, and states are counted down to −12 eV, or −17 for La 5d. A shell may have gaps between its marks, so its centre is a mean and needn't be a level. Weight in a distant band can pull a mark far out, and the centre too.", "Densities of states are of both spins, and are converged to about 5%, except beside narrow peaks and in dips. Those at the Fermi level are averaged over about 0.1 eV, so beside a steep edge they take in its tail.", "The rest of the states lies in shells that aren't named, such as most elements' outer s, or in no orbital, as between the atoms. Most metals' empty p shells aren't projected on, so their neighbours' counts and shares take in part of that weight.", "The d shell of La is wide enough to take in part of the neighbours' states, so its weight in the filled states and at the Fermi level can be too high.", "The f shell of La is empty in the free atom, so its count is mixed in from other states, and its weight in the filled states and at the Fermi level depends much on the projection.", "The remaining notes are on the crystal's structure and ground state.", "r²SCAN puts the magnetic metals Cr, Fe and Co too low in energy beside many of their compounds, so one that has been made can seem unstable, most of all where that element is among its competing phases.", "r²SCAN can give a metal moments that are too large, or that the real one lacks, and can choose the wrong order."], "caution": "The crystal's structure or ground state is in some doubt; see the notes after the results.", "values": {"filled_shells": {"La 5d": {"electrons_per_atom": 2.5, "centre_eV": -1.16, "lower_mark_eV": -2.9, "upper_mark_eV": -0.2}, "La 4f": {"electrons_per_atom": 0.1, "centre_eV": -0.89, "lower_mark_eV": -2.6, "upper_mark_eV": -0.1}, "Fe 3d": {"electrons_per_atom": 6.7, "centre_eV": -2.29, "lower_mark_eV": -3.5, "upper_mark_eV": -0.8}}, "states_at_the_fermi_level_per_eV_per_atom": 1.03, "mean_states_per_eV_per_atom_in_ranges_from_the_fermi_level": {"−1.5 to 0 eV": 1.23, "−0.3 to 0 eV": 1.22, "0 to 0.3 eV": 0.95, "0 to 1.5 eV": 1.46}, "shares_at_the_fermi_level_percent": {"La 5d": 67, "Fe 3d": 11, "La 4f": 7, "the rest": 15}, "states_at_the_fermi_level_per_eV_per_atom_of_its_element": {"La 5d": 1.05, "La 4f": 0.1, "Fe 3d": 0.66}}, "structure": {"cell": {"a": 6.172, "b": 7.529, "c": 16.237}, "sites": [["La", "4g", 0, 0.2782, 0], ["La", "4i", 0, 0, 0.1829], ["La", "8l", 0, 0.239, 0.3834], ["Mg", "4j", 0.5, 0, 0.3057], ["Fe", "4e", 0.3096, 0, 0]], "relaxed_in": "r²SCAN", "starting_structure": "a calculated one from the Alexandria database"}, "ground_state": {"method": "r²SCAN", "program": "our DFT code", "energy_above_hull_meV_per_atom": 109, "magnetic_order": "ferromagnetic"}, "notes_on_the_results": {"notes": ["Within 1.5 eV of the Fermi level the density of states, per eV and atom and averaged over about 0.1 eV, is highest (2.15) at the upper end of that range. Within 1.5 eV of the Fermi level it is lowest (0.93) at +0.15 eV.", "The remaining notes are on the crystal's structure and ground state.", "The crystal's relaxation moved far from the starting structure.", "The crystal's relaxation began in space group C2/m with 12 atoms in the primitive cell, and ended within 0.03 Å of the higher symmetry of space group Immm.", "Another structure of this formula, one built by analogy with a form of La₄MgCo, in space group F-43m, lies 7 meV per atom below the crystal."]}, "run_times": {"this_property": ["Our DFT code, r²SCAN single point with density of states (12 atoms, 150 k-points, 1,200-point k-mesh for the density of states, spin-polarised): 5.7 min on 16 vCPUs (Intel Xeon)."]}}